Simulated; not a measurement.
{"formula": "Sr2LaAg6", "space_group": "P6/mmm", "property": "orbital make-up of the electronic states", "method": {"name": "r²SCAN, with Löwdin's projections of the states", "program": "our DFT code", "known_error": "In our tests on 61 crystals, our DFT code and VASP agreed within 0.05 eV on a centre and 1 point on a share nine times in ten, but another choice of orbitals often changes a share by 10 to 60% of itself, and typically moves a centre by 0.1 eV, or by 0.3 for an early metal's d and 0.7 for a metal's p."}, "notes": ["Our DFT code projects the states on free atoms' orbitals, made orthogonal by Löwdin's method, and our own script averages over energy, so counts and shares are approximate.", "A shell's centre is the mean energy of the middle 80% of its filled states, over all its element's atoms, and its marks are the means around their 10% and 90% points. Its count includes its share of the bonds, so a formally empty shell has one too.", "Energies are from the Fermi level, and states are counted down to −12 eV, or −17 for La 5d. A shell may have gaps between its marks, so its centre is a mean and needn't be a level. Weight in a distant band can pull a mark far out, and the centre too.", "Densities of states are of both spins, and are converged to about 5%, except beside narrow peaks and in dips. Those at the Fermi level are averaged over about 0.1 eV, so beside a steep edge they take in its tail.", "The empty d shell of Sr is projected on for the shares, and not for the counts.", "The d shells of Sr and La are wide enough to take in part of the neighbours' states, so their weight in the filled states and at the Fermi level can be too high.", "The f shell of La is empty in the free atom, so its count is mixed in from other states, and its weight in the filled states and at the Fermi level depends much on the projection."], "caution": "Some of these results are doubtful; see the notes after them.", "structure": {"cell": {"a": 8.27, "c": 3.944}, "sites": [["Sr", "2c", "1/3", "2/3", 0], ["La", "1a", 0, 0, 0], ["Ag", "6k", 0.332, 0, 0.5]], "relaxed_in": "r²SCAN", "starting_structure": "a calculated one from the Alexandria database"}, "values": {"filled_shells": {"La 5d": {"electrons_per_atom": 2.2, "centre_eV": -2.09, "lower_mark_eV": -5.4, "upper_mark_eV": -0.2}, "La 4f": {"electrons_per_atom": 0.1, "centre_eV": -1.89, "lower_mark_eV": -5.4, "upper_mark_eV": -0.1}, "Ag 4d": {"electrons_per_atom": 9.9, "centre_eV": -5.03, "lower_mark_eV": -5.8, "upper_mark_eV": -4.2}}, "states_at_the_fermi_level_per_eV_per_atom": 0.49, "mean_states_per_eV_per_atom_in_ranges_from_the_fermi_level": {"−1.5 to 0 eV": 0.33, "−0.3 to 0 eV": 0.4, "0 to 0.3 eV": 0.67, "0 to 1.5 eV": 1.07}, "shares_at_the_fermi_level_percent": {"La 5d": 28, "Sr 4d": 23, "Ag 4d": 4, "La 4f": 3, "the rest": 42}, "states_at_the_fermi_level_per_eV_per_atom_of_its_element": {"Sr 4d": 0.51, "La 5d": 1.23, "La 4f": 0.14, "Ag 4d": 0.028}}, "ground_state": {"method": "r²SCAN", "program": "our DFT code", "energy_above_hull_meV_per_atom": 22, "magnetic_order": "none"}, "notes_on_the_results": {"notes": ["Within 1.5 eV of the Fermi level the density of states, per eV and atom and averaged over about 0.1 eV, is highest (4.07) at the upper end of that range. Within 1.5 eV of the Fermi level it is lowest (0.28) at −0.95 eV.", "The rest of the states lies in shells that aren't named, such as most elements' outer s, or in no orbital, as between the atoms. At the Fermi level it is so large that the named shells are a poor description. Most metals' empty p shells aren't projected on, so their neighbours' counts and shares take in part of that weight."]}, "run_times": {"this_property": ["Our DFT code, r²SCAN single point with density of states, 2 runs (9 atoms, 225 k-points, 1,377-point k-mesh for the density of states): 15 to 18 s each on 16 vCPUs (AMD EPYC).", "Of these, the runs added for the analysis of the shells (methods run: r²SCAN) used 4.0 vCPU-minutes.", "Of these, the runs added for the analysis of the Fermi level (methods run: r²SCAN) used 4.8 vCPU-minutes.", "A calculation may also rest on runs that weren't added for it."]}}